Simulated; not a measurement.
{"series": "Core levels of the compounds M(acac)2, as free molecules", "what_changes": "the central atom M", "about": "These values are gathered from the members' own records, and the series may have further members that aren't given here. A pair of members is compared in the methods that have both. The methods disagree on it if two put it in opposite orders, each by more than any stated margin, and it's otherwise too close to tell if one is within that margin. Signs are counted likewise. A percentage is null where the mean size is within the margin. Agreement between methods doesn't show that they're right.", "quantities": [{"quantity": "C 1s binding energy from the vacuum level, in eV", "methods_and_checks": ["Plane-wave PAW DFT in VASP 6.6.1, as the difference of total energies with and without a core hole, corrected on a surface for the hole's periodic images. Each functional takes the same structure, which r²SCAN+rVV10 in our DFT code relaxed, mostly from a learned potential's proposal. Each element's binding energies are tied to one measured line, so the functionals' agreement on their size shows little, and it's their changes between members that test them. The runs have a frozen core, and on our test molecules r²SCAN's 2p shifts of Al, Si, P and S were on average 6 to 7% larger than all-electron PySCF's, by up to 0.6 eV, and some metals' were off by as large a share or more. A small shift whose initial- and final-state parts nearly cancel can be off by a larger one. A member with unlike atoms of an element gives the sort that its note names. Unless the quantity names an element, that atom can be of another element from one member to the next, as the one that binds comes first. Outside metals each face has its own zero, its vacuum level, so a change of binding energy between faces includes that of their potentials, and spectra wouldn't show it as it stands. Members can differ in their site and coverage, and their own records have the known errors."], "members": [{"member": "Ni(acac)2", "note": "1s of C bonded to 3 H and C; its sort is unchecked against measurements", "r²SCAN": 290.53, "HSE06": 290.6, "RPBE": 290.44, "PBEsol": 290.53}, {"member": "Zn(acac)2", "note": "1s of C bonded to 3 H and C; its sort is unchecked against measurements", "r²SCAN": 290.62, "HSE06": 290.66, "RPBE": 290.53, "PBEsol": 290.62}, {"member": "Pd(acac)2", "note": "1s of C bonded to 3 H and C; its sort is unchecked against measurements", "r²SCAN": 290.56, "HSE06": 290.61, "RPBE": 290.47, "PBEsol": 290.56}, {"member": "Sn(acac)2", "note": "1s of C bonded to 3 H and C", "r²SCAN": 290.55, "HSE06": 290.59, "RPBE": 290.45, "PBEsol": 290.54}, {"member": "Pt(acac)2", "note": "1s of C bonded to 3 H and C; its sort is unchecked against measurements", "r²SCAN": 290.6, "HSE06": 290.65, "RPBE": 290.51, "PBEsol": 290.6}], "agreement": {"margin": 0.1, "all methods": {"on_each_member's_sign": {"agree": 5, "disagree": 0}, "on_each_pair's_order": {"agree": 0, "disagree": 0, "too_close_to_tell": 10}}, "HSE06 against r²SCAN": {"on_each_member's_sign": {"agree": 5, "disagree": 0}, "on_each_pair's_order": {"agree": 0, "disagree": 0, "too_close_to_tell": 10}, "mean_difference": 0.05, "mean_absolute_difference_as_percent_of_the_mean_size": 0.0, "mean_absolute_difference_in_changes_between_members_as_percent_of_their_mean_size": null}, "RPBE against r²SCAN": {"on_each_member's_sign": {"agree": 5, "disagree": 0}, "on_each_pair's_order": {"agree": 0, "disagree": 0, "too_close_to_tell": 10}, "mean_difference": -0.092, "mean_absolute_difference_as_percent_of_the_mean_size": 0.0, "mean_absolute_difference_in_changes_between_members_as_percent_of_their_mean_size": null}, "PBEsol against r²SCAN": {"on_each_member's_sign": {"agree": 5, "disagree": 0}, "on_each_pair's_order": {"agree": 0, "disagree": 0, "too_close_to_tell": 10}, "mean_difference": -0.002, "mean_absolute_difference_as_percent_of_the_mean_size": 0.0, "mean_absolute_difference_in_changes_between_members_as_percent_of_their_mean_size": null}}}, {"quantity": "O 1s binding energy from the vacuum level, in eV", "methods_and_checks": ["Plane-wave PAW DFT in VASP 6.6.1, as the difference of total energies with and without a core hole, corrected on a surface for the hole's periodic images. Each functional takes the same structure, which r²SCAN+rVV10 in our DFT code relaxed, mostly from a learned potential's proposal. Each element's binding energies are tied to one measured line, so the functionals' agreement on their size shows little, and it's their changes between members that test them. The runs have a frozen core, and on our test molecules r²SCAN's 2p shifts of Al, Si, P and S were on average 6 to 7% larger than all-electron PySCF's, by up to 0.6 eV, and some metals' were off by as large a share or more. A small shift whose initial- and final-state parts nearly cancel can be off by a larger one. A member with unlike atoms of an element gives the sort that its note names. Unless the quantity names an element, that atom can be of another element from one member to the next, as the one that binds comes first. Outside metals each face has its own zero, its vacuum level, so a change of binding energy between faces includes that of their potentials, and spectra wouldn't show it as it stands. Members can differ in their site and coverage, and their own records have the known errors."], "members": [{"member": "Ni(acac)2", "note": "1s of O bonded to C and Ni; its sort is unchecked against measurements", "r²SCAN": 537.08, "HSE06": 537.03, "RPBE": 536.96, "PBEsol": 537.21}, {"member": "Zn(acac)2", "note": "1s of O bonded to C and Zn; its sort is unchecked against measurements", "r²SCAN": 537.15, "HSE06": 537.08, "RPBE": 537.02, "PBEsol": 537.26}, {"member": "Pd(acac)2", "note": "1s of O bonded to C and Pd; its sort is unchecked against measurements", "r²SCAN": 537.12, "HSE06": 537.09, "RPBE": 537.01, "PBEsol": 537.27}, {"member": "Sn(acac)2", "note": "1s of O bonded to C and Sn", "r²SCAN": 536.69, "HSE06": 536.62, "RPBE": 536.56, "PBEsol": 536.78}, {"member": "Pt(acac)2", "note": "1s of O bonded to C and Pt; its sort is unchecked against measurements", "r²SCAN": 537.41, "HSE06": 537.37, "RPBE": 537.31, "PBEsol": 537.56}], "agreement": {"margin": 0.1, "all methods": {"on_each_member's_sign": {"agree": 5, "disagree": 0}, "on_each_pair's_order": {"agree": 7, "disagree": 0, "too_close_to_tell": 3}}, "HSE06 against r²SCAN": {"on_each_member's_sign": {"agree": 5, "disagree": 0}, "on_each_pair's_order": {"agree": 7, "disagree": 0, "too_close_to_tell": 3}, "mean_difference": -0.052, "mean_absolute_difference_as_percent_of_the_mean_size": 0.0, "mean_absolute_difference_in_changes_between_members_as_percent_of_their_mean_size": 7.3}, "RPBE against r²SCAN": {"on_each_member's_sign": {"agree": 5, "disagree": 0}, "on_each_pair's_order": {"agree": 7, "disagree": 0, "too_close_to_tell": 3}, "mean_difference": -0.118, "mean_absolute_difference_as_percent_of_the_mean_size": 0.0, "mean_absolute_difference_in_changes_between_members_as_percent_of_their_mean_size": 5.3}, "PBEsol against r²SCAN": {"on_each_member's_sign": {"agree": 5, "disagree": 0}, "on_each_pair's_order": {"agree": 7, "disagree": 0, "too_close_to_tell": 3}, "mean_difference": 0.126, "mean_absolute_difference_as_percent_of_the_mean_size": 0.0, "mean_absolute_difference_in_changes_between_members_as_percent_of_their_mean_size": 10.6}}}]}